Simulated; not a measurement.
{"material": "amorphous Hf₆₈Ti₃₂ oxide", "family": "amorphous high-κ oxides", "design": {"base": "Hf", "second": "Ti", "second_percent": 32, "third": null, "third_percent": 0, "fourth": null, "fourth_percent": 0, "nitrogen": 0}, "nominal_atomic_percent": {"Hf": 22.67, "O": 66.67, "Ti": 10.67}, "method": "One cell of this glass, which learned potentials quenched from the melt and DFT then relaxed. One cell's values scatter about the glass's. Springs kept the hot anions from pairing. So fast a quench leaves more disorder than a real glass has, and the composition may really crystallise or unmix. VASP then calculated the cells in r²SCAN+rVV10 at one k-point, without spin. A cell counts as relaxed if no force is over 0.15 eV/Å. A learned potential proposes how the ions follow a strain or a field, and directions in which it slides are pinned. That can leave one cell's modulus a fifth too high. The moduli are Voigt's averages, an upper bound. Neighbours are counted within 1.32 times the cation's usual distance to its three nearest anions, and their means are over the cations. The mean bond length averages each kind of bond's median. The formation energy is from the elements' crystals and molecules, whose runs had their own cutoff and k-meshes, with no correction. The electrons' responses are plain r²SCAN's. The spectrum is of independent electrons on a finer mesh, with the empty bands raised by HSE06's shift. Tauc's line is fitted where α is 30,000 to 200,000 per cm, and no gap is given where it ends well below the cells' lowest transitions. The index is at 633 nm, from ε∞ in a finite field, with that spectrum's dispersion.", "check_against_measurements": {"summary": "Against measurements on dense films and bulk glasses of oxides and oxynitrides, this method's mean error, and its root-mean-square error in a change, were: density 1% low and 5% (45 cases); Young's modulus 18% low and 21% (29 cases); index 1% high and 3% (34 cases); dielectric constant κ 3% low and 37% (76 cases); Tauc gap 13% low and 23% (31 cases, and 1 with no value). Over amorphous materials of all sorts, they were 1% high and 2% for 50 bond lengths, and 1% high and 13% for 53 coordination numbers. No formation energy or thermal conductivity was compared.", "properties": {"density": {"bar": "met", "least_change_taken_as_resolved": "12%"}, "Young's modulus": {"bar": "missed, with an error in a change of 21% (23% among films), against a bar of 11% and 64% for predicting no change", "least_change_taken_as_resolved": "26%"}, "refractive index": {"bar": "missed, with an error in a change of 4.1% among films, against a bar of 3.5% and 19% for predicting no change", "least_change_taken_as_resolved": "7%"}, "dielectric constant κ": {"bar": "missed, with an error in a change of 37% (45% among films), against a bar of 15% and 90% for predicting no change", "least_change_taken_as_resolved": "57%"}, "Tauc gap": {"bar": "missed, with an error in a change of 23%, against a bar of 9% and 39% for predicting no change", "least_change_taken_as_resolved": "26%"}, "mean bond length": {"bar": "missed, with an error in a change of 2.7% among films, against a bar of 2% and 22% for predicting no change", "least_change_taken_as_resolved": "4%"}, "mean coordination number": {"bar": "missed, with an error in a change of 13% (15% among films), against a bar of 10% and 69% for predicting no change", "least_change_taken_as_resolved": "17%"}}}, "atoms_in_the_cell": {"Hf": 23, "O": 68, "Ti": 11}, "density_g_per_cm3": 7.815, "youngs_modulus_gpa": 122.637, "mean_coordination": 6.029, "mean_bond_length_angstrom": 2.054, "formation_energy_ev_per_atom": -3.574, "static_dielectric_constant": 20.153, "refractive_index": 2.19, "tauc_gap_ev": 4.32, "bulk_modulus_gpa": 123.186, "shear_modulus_gpa": 45.963, "electronic_dielectric_constant": 4.611, "hse06_gap_between_levels_at_gamma_ev": 4.404, "failures": [], "structure_from_the_learned_potential": {"cubic_cell_side_angstrom": 10.686, "positions_angstrom": {"Hf": [[5.567, 8.821, 5.034], [8.208, 8.388, 7.522], [9.852, 2.733, 8.067], [4.611, 4.97, 5.896], [3.643, 5.613, 0.511], [2.623, 7.555, 6.522], [7.319, 1.382, 10.499], [1.659, 3.259, 0.096], [6.728, 8.755, 10.629], [7.471, 5.951, 5.171], [2.359, 10.227, 4.395], [7.121, 4.176, 2.392], [8.572, 5.824, 9.556], [5.844, 1.561, 5.581], [2.056, 0.342, 8.142], [2.079, 5.387, 3.466], [4.222, 1.388, 10.328], [9.47, 0.577, 4.903], [10.47, 7.921, 4.893], [0.709, 7.655, 9.748], [3.949, 2.548, 2.652], [10.065, 4.0, 4.956], [6.822, 0.711, 2.821]], "O": [[2.078, 0.771, 6.156], [3.29, 9.246, 7.772], [3.7, 4.241, 3.926], [5.485, 5.152, 1.538], [1.381, 3.654, 4.671], [8.437, 4.822, 0.944], [1.954, 2.961, 7.385], [7.265, 7.974, 5.709], [3.598, 8.719, 5.036], [0.321, 3.766, 9.291], [10.531, 4.492, 6.973], [4.347, 2.892, 6.107], [3.739, 3.316, 0.658], [9.93, 2.293, 3.594], [5.014, 1.138, 1.539], [5.916, 2.644, 9.724], [7.497, 6.37, 7.636], [9.009, 1.624, 9.638], [0.502, 0.15, 3.777], [4.09, 0.977, 8.266], [1.448, 6.803, 8.031], [8.221, 4.206, 4.13], [1.256, 9.002, 5.799], [4.663, 7.066, 6.856], [6.566, 4.363, 6.074], [2.212, 1.587, 9.84], [3.551, 6.574, 2.455], [9.441, 6.27, 5.39], [6.919, 6.699, 10.062], [5.308, 6.418, 4.583], [7.535, 2.29, 1.59], [1.97, 1.998, 1.919], [8.492, 9.761, 9.14], [6.866, 1.958, 7.285], [8.569, 10.347, 3.26], [10.33, 8.945, 0.226], [10.552, 3.159, 1.143], [2.719, 9.602, 2.521], [3.458, 10.113, 10.476], [4.369, 6.665, 9.673], [8.187, 3.989, 8.682], [5.467, 0.048, 4.194], [1.534, 6.79, 4.781], [5.136, 4.766, 8.041], [2.507, 4.776, 9.601], [9.564, 7.362, 8.611], [5.113, 8.158, 0.977], [6.262, 8.557, 8.496], [8.13, 8.034, 1.174], [10.131, 0.447, 1.021], [1.777, 4.935, 1.46], [6.058, 8.524, 3.173], [3.224, 1.429, 4.153], [9.732, 2.238, 6.096], [5.866, 10.672, 9.801], [10.223, 8.225, 3.007], [10.63, 5.198, 3.207], [5.834, 2.66, 3.511], [7.613, 1.343, 4.723], [2.738, 5.327, 6.505], [0.103, 0.941, 8.252], [9.353, 9.438, 6.026], [7.417, 10.416, 1.042], [5.726, 10.324, 6.569], [2.295, 7.475, 0.304], [0.905, 9.539, 8.963], [10.386, 6.078, 10.66], [7.222, 6.146, 3.11]], "Ti": [[0.234, 1.512, 2.294], [5.606, 6.594, 8.437], [10.232, 4.926, 1.449], [10.068, 10.528, 9.757], [5.525, 6.86, 2.684], [6.504, 3.502, 8.071], [3.339, 8.843, 1.034], [9.281, 9.228, 1.808], [4.925, 10.006, 8.174], [1.526, 4.743, 7.933], [2.529, 2.554, 5.7]]}}, "structure_relaxed_by_dft": {"cubic_cell_side_angstrom": 10.672, "positions_angstrom": {"Hf": [[5.554, 8.783, 5.036], [8.196, 8.388, 7.512], [9.84, 2.729, 8.056], [4.612, 4.977, 5.862], [3.64, 5.601, 0.502], [2.624, 7.559, 6.522], [7.318, 1.349, 10.497], [1.644, 3.256, 0.095], [6.727, 8.731, 10.605], [7.47, 5.959, 5.141], [2.364, 10.226, 4.399], [7.092, 4.15, 2.389], [8.571, 5.805, 9.537], [5.804, 1.551, 5.545], [2.053, 0.333, 8.141], [2.076, 5.398, 3.453], [4.216, 1.384, 10.33], [9.452, 0.572, 4.899], [10.464, 7.91, 4.907], [0.704, 7.642, 9.738], [3.935, 2.558, 2.648], [10.05, 4.002, 4.951], [6.795, 0.671, 2.822]], "O": [[2.106, 0.767, 6.16], [3.289, 9.228, 7.767], [3.706, 4.253, 3.919], [5.467, 5.132, 1.522], [1.383, 3.662, 4.662], [8.405, 4.81, 0.932], [1.931, 2.945, 7.381], [7.285, 7.975, 5.679], [3.581, 8.712, 5.035], [0.307, 3.783, 9.29], [10.519, 4.488, 6.965], [4.339, 2.901, 6.11], [3.729, 3.302, 0.646], [9.908, 2.287, 3.594], [4.997, 1.131, 1.55], [5.918, 2.612, 9.725], [7.496, 6.37, 7.608], [8.999, 1.626, 9.62], [0.511, 0.156, 3.792], [4.089, 0.971, 8.263], [1.43, 6.781, 8.021], [8.222, 4.206, 4.096], [1.255, 9.001, 5.823], [4.681, 7.081, 6.824], [6.552, 4.389, 6.027], [2.21, 1.582, 9.834], [3.55, 6.571, 2.45], [9.447, 6.244, 5.383], [6.918, 6.694, 10.029], [5.296, 6.457, 4.565], [7.511, 2.265, 1.597], [1.964, 2.014, 1.928], [8.469, 9.751, 9.149], [6.838, 1.956, 7.247], [8.574, 10.329, 3.25], [10.312, 8.93, 0.229], [10.526, 3.165, 1.156], [2.724, 9.588, 2.525], [3.443, 10.091, 10.463], [4.37, 6.641, 9.64], [8.168, 3.98, 8.659], [5.417, 0.031, 4.18], [1.539, 6.794, 4.781], [5.149, 4.765, 8.014], [2.513, 4.757, 9.576], [9.547, 7.366, 8.613], [5.102, 8.132, 0.961], [6.262, 8.546, 8.472], [8.119, 8.001, 1.185], [10.115, 0.449, 1.017], [1.791, 4.926, 1.455], [6.066, 8.535, 3.158], [3.233, 1.439, 4.157], [9.699, 2.238, 6.088], [5.853, 10.638, 9.796], [10.228, 8.214, 3.015], [10.627, 5.206, 3.205], [5.818, 2.654, 3.518], [7.582, 1.3, 4.714], [2.75, 5.327, 6.504], [0.11, 0.942, 8.243], [9.351, 9.435, 6.033], [7.402, 10.375, 1.05], [5.719, 10.3, 6.55], [2.304, 7.444, 0.291], [0.909, 9.521, 8.966], [10.37, 6.069, 10.651], [7.192, 6.133, 3.094]], "Ti": [[0.226, 1.514, 2.298], [5.613, 6.589, 8.409], [10.19, 4.928, 1.455], [10.06, 10.517, 9.752], [5.517, 6.878, 2.66], [6.478, 3.473, 8.077], [3.331, 8.824, 1.035], [9.269, 9.203, 1.814], [4.926, 9.995, 8.158], [1.523, 4.754, 7.925], [2.525, 2.562, 5.701]]}}, "run_times": ["melt and quench on the learned potential PET-MAD-S 1.6 (with VASP's single points, to correct its pressure), 6 runs (99 to 102 atoms): 4,919 to 9,032 s each on 4 vCPUs (AMD EPYC, Intel Xeon).", "r²SCAN+rVV10 relaxation in VASP, 6 runs (99 to 102 atoms): 521 to 6,483 s each on 16 vCPUs (AMD EPYC, Intel Xeon).", "r²SCAN response to a field in VASP, 4 runs (99 to 102 atoms): 925 to 1,988 s each on 16 vCPUs (AMD EPYC, Intel Xeon).", "r²SCAN+rVV10 force constants in VASP, 4 runs (99 to 102 atoms): 646 to 1,342 s each on 16 vCPUs (AMD EPYC, Intel Xeon).", "r²SCAN+rVV10 elastic constants in VASP, 6 runs (99 to 102 atoms): 1,114 to 1,790 s each on 16 vCPUs (AMD EPYC, Intel Xeon).", "HSE06 levels in VASP, 4 runs (99 to 102 atoms): 231 to 482 s each on 16 vCPUs (AMD EPYC, Intel Xeon).", "r²SCAN optical spectrum in VASP, 4 runs (99 to 102 atoms): 630 to 937 s each on 16 vCPUs (AMD EPYC, Intel Xeon)."]}